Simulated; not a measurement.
{"formula": "Cs2GeH4", "space_group": "P2_1/m", "property": "electric field gradients and quadrupole couplings", "method": {"name": "r²SCAN+rVV10", "program": "dft", "known_error": "In our tests on 74 crystals, 83 quadrupole couplings of various elements lay typically 10% from the measured ones, and within 25% four times in five, though small ones can be far off."}, "notes": ["The gradients are for atoms at rest. Vzz is the tensor's principal value of largest size. A coupling is the size of eQVzz/h, for the isotope's tabulated quadrupole moment Q (Stone, IAEA, INDC(NDS)-0833, 2021). A site's number counts its element's sites in the structure's order.", "Our tests had no ²H.", "The remaining notes are on the crystal's structure and ground state.", "The gap in r²SCAN+rVV10 is typically 20 to 30% too narrow, by our tests."], "structure": {"cell": {"a": 7.68, "b": 4.976, "c": 10.698, "beta": 106.63}, "sites": [["Cs", "2e", 0.2006, 0.25, 0.4021], ["Cs", "2e", 0.7399, 0.25, 0.9562], ["Ge", "2e", 0.656, 0.25, 0.2949], ["H", "2e", 0.1084, 0.25, 0.1283], ["H", "2e", 0.6215, 0.25, 0.4364], ["H", "4f", 0.1951, 0.5197, 0.6631]], "relaxed_in": "r²SCAN+rVV10", "starting_structure": "a calculated one from the Alexandria database"}, "values": {"sites": {"Cs1": {"Vzz_1e21_V_per_m2": -11.7, "asymmetry": 0.66, "Vzz_axis": "towards a neighbouring H", "isotope": "133Cs", "quadrupole_coupling_size_MHz": 0.973, "highest_NQR_line_MHz": 0.199}, "Cs2": {"Vzz_1e21_V_per_m2": 7.27, "asymmetry": 0.26, "Vzz_axis": "at 82° to the line to its nearest atom, an H", "isotope": "133Cs", "quadrupole_coupling_size_MHz": 0.603, "highest_NQR_line_MHz": 0.128}, "Ge": {"Vzz_1e21_V_per_m2": -14.6, "asymmetry": 0.3, "isotope": "73Ge", "quadrupole_coupling_size_MHz": 69.0, "highest_NQR_line_MHz": 11.4}, "H1": {"Vzz_1e21_V_per_m2": 0.057, "asymmetry": 0.32, "isotope": "2H", "quadrupole_coupling_size_MHz": 0.0039, "highest_NQR_line_MHz": 0.0032}, "H2": {"Vzz_1e21_V_per_m2": 1.01, "asymmetry": 0.08, "isotope": "2H", "quadrupole_coupling_size_MHz": 0.07, "highest_NQR_line_MHz": 0.054}, "H3": {"Vzz_1e21_V_per_m2": 1.07, "asymmetry": 0.11, "isotope": "2H", "quadrupole_coupling_size_MHz": 0.074, "highest_NQR_line_MHz": 0.058}}}, "ground_state": {"method": "r²SCAN+rVV10", "program": "dft", "energy_above_hull_meV_per_atom": 74, "magnetic_order": "none"}, "run_times": {"this_property": ["r²SCAN+rVV10 single point with electric field gradients (14 atoms, 96 k-points): 13 s on 16 vCPUs (Intel Xeon)."]}}